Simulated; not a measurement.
{"formula": "FeAl3", "space_group": "P4_2/mnm", "property": "point defect", "of": {"defect": "Si on Al's site", "site": ["Al", "8j", 0.344, 0.344, 0.2628]}, "method": {"name": "r²SCAN supercell at one k-point, searched from several starting structures in PBEsol, corrected for its size, and set against HSE06's band edges", "program": "VASP 6.6.1, with our DFT code for the band edges and the permittivity, and pydefect 0.10.1 for the correction"}, "notes": ["Charges from +1 to −1 were calculated, in a supercell of 64 atoms whose images lie 10.8 Å apart. There, at one mean-value k-point, away from Γ, VASP relaxed eleven defect structures with PBEsol, and then, with r²SCAN, the best at each charge that the defect held. A relaxation stops, often at its first step in the second functional, once it is predicted to gain under 4 meV more in the first or 8 meV in the second, and that gain is counted. One that runs out of steps may have up to 50 meV left. The size correction (after Kumagai and Oba) uses a static permittivity of 34 to 53 by axis. Of two sites it is on the one that is lowest at a charge of +1, by 0.11 eV in PBEsol. Its other charges were started only there, and on another site its levels may differ.", "Only the nearest neighbours are listed, so longer bonds may be left out. HSE06 may make the gap of a non-magnetic compound of Fe far too wide, as it does pyrite's by over 1 eV, so levels may lie nearer one edge or both than is given. The edges' error also passes into the formation energies of charged states, and of those with a shallow or localised carrier.", "The remaining notes are on the crystal's structure and ground state.", "r²SCAN puts the magnetic metals Cr, Fe and Co too low in energy beside many of their compounds, so one that has been made can seem unstable, most of all where that element is among its competing phases.", "In an intermetallic compound, boride, carbide or silicide of a transition metal, the gap in r²SCAN can be too wide as well as too narrow."], "caution": "Some of these results are doubtful; see the notes after them.", "structure": {"cell": {"a": 6.239, "c": 6.265}, "sites": [["Fe", "4f", 0.1544, 0.1544, 0], ["Al", "4c", 0, 0.5, 0], ["Al", "8j", 0.344, 0.344, 0.2628]], "relaxed_in": "r²SCAN", "starting_structure": "a calculated one from the Alexandria database"}, "values": {"host_band_gap_eV": 0.66, "stable_charges": [1, 0], "further_charges_may_be_stable": true, "transition_levels": [{"charges": "+1/0", "above_valence_band_eV": 0.65, "below_conduction_band_eV": 0.01, "kind": "shallow donor"}], "formation_energy_with_fermi_level_at_valence_band_top_eV": {"+1": -0.3, "0": 0.35}, "formation_energy_with_fermi_level_in_mid_gap_eV": 0.03, "growth_for_these_energies": {"favours_the_defect": "most", "chemical_potentials_from_elements_at_0_K_eV": {"Si": -0.25, "Al": -0.15}, "in_equilibrium_with": ["the phases into which the crystal would decompose, in its place", "solid FeAl₂ (structure by analogy)", "solid Fe₄Al₁₃ from the Materials Project", "solid Fe₃Al₉Si (structure by analogy)"]}}, "ground_state": {"method": "r²SCAN", "program": "our DFT code", "energy_above_hull_meV_per_atom": 19, "magnetic_order": "none"}, "notes_on_the_results": {"notes": ["Aligned by the mean electrostatic potential, HSE06's valence-band top lies 0.29 eV below r²SCAN's, and its conduction-band bottom 0.10 eV above r²SCAN's, whose gap is 0.27 eV with the supercell's settings. Unless it is said below, a deep level stays put while those edges move, so its depth changes by that edge's shift.", "The level (+1/0) is shallow: no deeper state of its electron was found by a search that began in PBEsol, and a hydrogen-like model with a calculated band mass of 0.98 free-electron masses binds it by under 0.01 eV.", "At a charge of +1, it has 3 Fe at 2.26 to 2.33 Å and 3 Al at 2.71 to 2.76 Å, where Al had 3 Fe at 2.35 to 2.44 Å and 3 Al at 2.75 to 2.79 Å.", "These energies put the crystal 19 meV per atom above its competing phases of other formulas, which is within the functional's error, so it is taken as level with them, which narrows the chemical potentials' range or fixes them.", "This method can miss carriers that trap themselves on low-spin Co in its oxides, so it may miss one on Fe here, and a shallow level may in truth be deep. At a charge of −1 the extra electrons spread widely from each of the search's usual starting structures that settled in PBEsol, whose conduction band lies too low. A DX centre isn't ruled out.", "With the Fermi level at the valence-band top, the formation energy is 1.44 eV at a charge of −1. By these runs that charge is never stable, and in a larger cell the defect may not keep it.", "With the Fermi level less than 0.30 eV above the valence-band top its energy is below zero, so it would form until it had pushed the Fermi level back."], "on_the_method": {"known_error": "Twenty donors' levels were 0.15 eV from measured ones on average, but the seven deeper than 0.1 eV were 0.4 off and the worst 1.4; formation energies were 0.5 eV off for Schottky and Frenkel pairs, nearly all in halides, and a like calculation of neutral oxygen vacancies was 0.8 eV off."}}, "run_times": {"this_property": ["Our DFT code, r²SCAN single point (16 atoms, 36 k-points): 6 s on 4 vCPUs (Intel Xeon Platinum 8488C).", "Our DFT code, HSE06 single point with band energies (16 atoms, 54 k-points, bands at 3 k-points): 60 s on 16 vCPUs (Intel Xeon).", "Our DFT code, r²SCAN single point with band energies (16 atoms, 5×5×5 k-mesh, bands at 4 k-points): 8 s on 4 vCPUs (Intel Xeon 6975P-C).", "Our DFT code, r²SCAN DFPT Γ-point phonons, permittivity and Born charges with their ground state (16 atoms, 5×5×5 k-mesh, further k-points of its own for the field's response): 42 s on 16 vCPUs (AMD EPYC).", "pydefect, finite-size charge corrections, 11 runs: 2 to 4 s each on 4 vCPUs, summing to 31 s.", "Its runs, timed or not, include those on the perfect crystal, and any on an element, but not those behind its hull of competing phases."]}}